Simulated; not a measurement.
{"formula": "ScPd2In", "space_group": "Fm-3m", "property": "orbital make-up of the electronic states", "method": {"name": "r²SCAN, with Löwdin's projections of the states", "program": "our DFT code", "known_error": "In our tests on 61 crystals, our DFT code and VASP agreed within 0.05 eV on a centre and 1 point on a share nine times in ten, but another choice of orbitals often changes a share by 10 to 60% of itself, and typically moves a centre by 0.1 eV, or by 0.3 for an early metal's d and 0.7 for a metal's p."}, "notes": ["Our DFT code projects the states on free atoms' orbitals, made orthogonal by Löwdin's method, and our own script averages over energy, so counts and shares are approximate.", "A shell's centre is the mean energy of the middle 80% of its filled states, over all its element's atoms, and its marks are the means around their 10% and 90% points. Its count includes its share of the bonds, so a formally empty shell has one too.", "Energies are from the Fermi level, and states are counted down to −12 eV, or −17 for Sc 3d, In 5s and In 5p. A shell may have gaps between its marks, so its centre is a mean and needn't be a level. Weight in a distant band can pull a mark far out, and the centre too.", "Densities of states are of both spins, and are converged to about 5%, except beside narrow peaks and in dips. Those at the Fermi level are averaged over about 0.1 eV, so beside a steep edge they take in its tail.", "The rest of the states lies in shells that aren't named, such as most elements' outer s, or in no orbital, as between the atoms. Most metals' empty p shells aren't projected on, so their neighbours' counts and shares take in part of that weight.", "The d shell of Sc is wide enough to take in part of the neighbours' states, so its weight in the filled states and at the Fermi level can be too high.", "These states are calculated without spin–orbit coupling, which would split In 5p."], "values": {"filled_shells": {"Sc 3d": {"electrons_per_atom": 1.7, "centre_eV": -2.54, "lower_mark_eV": -5.3, "upper_mark_eV": -0.3}, "Pd 4d": {"electrons_per_atom": 9.3, "centre_eV": -3.37, "lower_mark_eV": -4.5, "upper_mark_eV": -2.1}, "In 5s": {"electrons_per_atom": 1.2, "centre_eV": -6.27, "lower_mark_eV": -7.8, "upper_mark_eV": -1.7}, "In 5p": {"electrons_per_atom": 2.4, "centre_eV": -2.94, "lower_mark_eV": -5.2, "upper_mark_eV": -0.4}}, "states_at_the_fermi_level_per_eV_per_atom": 0.48, "mean_states_per_eV_per_atom_in_ranges_from_the_fermi_level": {"−1.5 to 0 eV": 0.44, "−0.3 to 0 eV": 0.5, "0 to 0.3 eV": 0.47, "0 to 1.5 eV": 0.44}, "shares_at_the_fermi_level_percent": {"Sc 3d": 35, "In 5p": 28, "Pd 4d": 24, "In 5s": 3, "the rest": 11}, "states_at_the_fermi_level_per_eV_per_atom_of_its_element": {"Sc 3d": 0.66, "Pd 4d": 0.23, "In 5s": 0.051, "In 5p": 0.54}}, "structure": {"cell": {"a": 6.531}, "sites": [["Sc", "4a", 0, 0, 0], ["Pd", "8c", 0.25, 0.25, 0.25], ["In", "4b", 0.5, 0.5, 0.5]], "relaxed_in": "r²SCAN", "starting_structure": "a calculated one from the Materials Project"}, "ground_state": {"method": "r²SCAN", "program": "our DFT code", "energy_above_hull_meV_per_atom": 0, "magnetic_order": "none"}, "notes_on_the_results": {"notes": ["Within 1.5 eV of the Fermi level the density of states, per eV and atom and averaged over about 0.1 eV, is highest (0.78) at −0.80 eV. It stays above half of that from −0.93 to +1.03 eV. Within 1.5 eV of the Fermi level it is lowest (0.17) at −1.10 eV."]}, "run_times": {"this_property": ["Our DFT code, r²SCAN single point with density of states (4 atoms, 10×10×10 k-mesh, 17×17×17 k-mesh for the density of states): 12 s on 4 vCPUs (Intel Xeon)."]}}